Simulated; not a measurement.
{"formula": "Eu3Sb4S9", "space_group": "Pnma", "property": "the band gap in the modified Becke–Johnson potential, a semilocal stand-in for a hybrid", "method": {"name": "the mBJ potential, starting from the crystal as relaxed in r²SCAN", "program": "VASP 6.6.1", "in_general": "Tran and Blaha's potential (2009) is made for gaps. It is self-consistent on the ground state's structure and magnetic order, without spin–orbit coupling. In our tests against measured gaps, it erred by 0.2 eV without bias for 29 common s–p semiconductors, where r²SCAN was 0.55 too low. mBJ averaged 0.7 too low for wide-gap insulators, 0.4 for empty d shells and 1.3 for copper(I). Open d shells can be far off. VASP gives the potential and its levels, and our own scripts find the band edges.", "caveats": ["The ground state's runs didn't search the filling of the open d or f shell, so a state of lower energy, perhaps with a gap, may have been missed."]}, "values": {"band_gap_in_mBJ_in_eV": null, "excess_of_the_least_direct_gap_over_the_band_gap_in_mBJ_in_eV": null}, "structure": {"cell": {"a": 16.271, "b": 4.006, "c": 24.175}, "sites": [["Eu", "4c", 0.0534, 0.25, 0.2321], ["Eu", "4c", 0.1234, 0.25, 0.0559], ["Eu", "4c", 0.3239, 0.25, 0.1769], ["Sb", "4c", 0.0931, 0.25, 0.8981], ["Sb", "4c", 0.1633, 0.25, 0.5106], ["Sb", "4c", 0.2538, 0.25, 0.8208], ["Sb", "4c", 0.4699, 0.25, 0.8886], ["S", "4c", 0.0425, 0.25, 0.7007], ["S", "4c", 0.1328, 0.25, 0.3434], ["S", "4c", 0.2501, 0.25, 0.5934], ["S", "4c", 0.2571, 0.25, 0.9696], ["S", "4c", 0.299, 0.25, 0.7244], ["S", "4c", 0.3594, 0.25, 0.3023], ["S", "4c", 0.4355, 0.25, 0.0759], ["S", "4c", 0.4373, 0.25, 0.4644], ["S", "4c", 0.4515, 0.25, 0.6365]], "relaxed_in": "r²SCAN", "starting_structure": "a measured one from the Crystallography Open Database"}, "notes_on_the_results": {"notes": ["Band gap in mBJ, by VASP, on the structure and in the magnetic order that r²SCAN gave: not settled, since the electrons did not reach self-consistency. VASP's last run ended with a residual of 101 in the density, where under 0.02 is needed."]}, "run_times": {"this_calculation": ["VASP, mBJ ground state and band-edge search, including its r²SCAN start, with its SCF unconverged (64 atoms, 20 k-points, spin-polarised): 9.5 h on 60 vCPUs (AMD EPYC)."]}}